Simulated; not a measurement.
{"formula": "LaMg2Ni3", "space_group": "P6/mmm", "property": "electric field gradients and quadrupole couplings", "method": {"name": "r²SCAN", "program": "our DFT code", "known_error": "In our tests on 74 crystals, 83 quadrupole couplings of various elements lay typically 10% from the measured ones, and within 25% four times in five, though small ones can be far off."}, "notes": ["The gradients are for atoms at rest. Vzz is the tensor's principal value of largest size. A coupling is the size of eQVzz/h, for the isotope's tabulated quadrupole moment Q (Stone, IAEA, INDC(NDS)-0833, 2021).", "The gradient at Ni is less sure than the known error says. In our repeats of gradients over 0.3 × 10²¹ V/m² that passed our other checks, our DFT code's and VASP's sizes differed by over a quarter at 17 of 48 sites of Ni and 12 of 44 of Ir, against 4% of all others."], "caution": "Some of these results are doubtful; see the notes after them.", "values": {"sites": {"La": {"Vzz_1e21_V_per_m2": -6.17, "asymmetry": 0.0, "Vzz_axis": "along c", "isotope": "139La", "quadrupole_coupling_size_MHz": 30.7, "highest_NQR_line_MHz": 6.58}, "Mg": {"Vzz_1e21_V_per_m2": -2.52, "asymmetry": 0.0, "isotope": "25Mg", "quadrupole_coupling_size_MHz": 12.1, "highest_NQR_line_MHz": 3.63}, "Ni": {"Vzz_1e21_V_per_m2": -9.14, "asymmetry": 0.99, "isotope": "61Ni", "quadrupole_coupling_size_MHz": 35.8, "highest_NQR_line_MHz": 20.6}}}, "structure": {"cell": {"a": 5.303, "c": 4.408}, "sites": [["La", "1a", 0, 0, 0], ["Mg", "2d", "1/3", "2/3", 0.5], ["Ni", "3f", 0.5, 0, 0]], "relaxed_in": "r²SCAN", "starting_structure": "a guess, made by putting other elements into another crystal's structure, and relaxing or resizing it with learned potentials"}, "ground_state": {"method": "r²SCAN", "program": "our DFT code", "energy_above_hull_meV_per_atom": 0, "magnetic_order": "none"}, "notes_on_the_results": {"notes": ["At Mg and Ni, a coarser mesh of k-points may change the gradient by up to a quarter, or by 0.04 × 10²¹ V/m² where it is small.", "Where the asymmetry is near 1, Vzz's sign and axis say little."]}, "run_times": {"this_property": ["Our DFT code, r²SCAN single point with electric field gradients (6 atoms, 4,864 k-points): 11 s on 16 vCPUs (AMD EPYC).", "Our DFT code, r²SCAN single point with electric field gradients (6 atoms, 2,160 k-points): 21 s on 4 vCPUs (AMD EPYC).", "Together these used 4.3 vCPU-minutes."]}}